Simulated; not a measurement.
{"formula": "K3ScNp2O9", "space_group": "P-3m1", "property": "refractive index and optical absorption", "method": {"name": "r²SCAN by independent particles, moved to HSE06's gap, without excitons, local fields, phonons or spin–orbit coupling", "program": "dft", "known_error": "We have no test on magnets, and in our tests on 54 other crystals with direct gaps over 1.2 eV, it missed the refractive index measured below the gap by 3% on average."}, "notes": ["In a magnet one shift for all transitions is crude, and those within an ion's own shell, which colour many such crystals, are missing. With Np, spin–orbit coupling could lower the edge by anything from almost nothing to about 1.2 eV, and no value from this spectrum is corrected for that. If p, d or f levels of Np form a band edge, spin–orbit coupling mixes them, which can brighten a weak or forbidden transition, though not one that parity forbids. r²SCAN misplaces the f levels of Np, so the transitions from or to them are unreliable.", "Spin–orbit coupling, which is left out, splits a partly filled f shell, and may change the gap and this spectrum markedly.", "The onsets share the error of HSE06's gap. We have no test on such magnets, and in our tests on four magnetic dioxides of actinides HSE06 missed the measured gap by 0.3 eV on average.", "The remaining notes are on the crystal's structure and ground state.", "A partly filled 5f shell has several states in r²SCAN, and a calculation can end in one that is up to 0.1 eV per atom above the lowest, with another gap and another ranking of the magnetic orders.", "The ground state's moments on neptunium are the spins alone, without the orbital moments that spin–orbit coupling brings. The real moments on neptunium, and their order, may be quite different, or they may vanish.", "r²SCAN puts the filled 5f levels of neptunium too high and the empty ones too low, so the real gap may be much wider than r²SCAN's, as it was by 1.5 to 2 eV in our tests of three dioxides.", "With spin–orbit coupling a gap in r²SCAN is usually too narrow, so it needn't be nearer the real one than the gap without.", "r²SCAN can choose the wrong magnetic order, or give one to a crystal that really has none."], "structure": {"cell": {"a": 5.895, "c": 7.234}, "sites": [["K", "1a", 0, 0, 0], ["K", "2d", "1/3", "2/3", 0.3388], ["Sc", "1b", 0, 0, 0.5], ["Np", "2d", "1/3", "2/3", 0.825], ["O", "3e", 0.5, 0, 0], ["O", "6i", 0.1698, 0.8302, 0.6693]], "relaxed_in": "r²SCAN", "starting_structure": "a calculated one from the Alexandria database"}, "values": {"refractive_index_at_long_wavelengths": 2.11, "electronic_permittivity": 4.43, "refractive_index_at_589_nm": 2.18, "refractive_index_at_589_nm_by_polarisation": {"across c": 2.18, "along c": 2.2}, "birefringence_at_long_wavelengths": 0.014, "birefringence_at_589_nm": 0.019, "abbe_number": 18, "onset_of_direct_absorption_at_1_per_μm_eV": 4.05, "onset_above_band_gap_eV": 0.56, "onset_of_direct_absorption_at_10_per_μm_eV": 4.13, "direct_absorption_at_589_nm_per_μm": 0, "efficiency_of_an_ideal_solar_cell_0.5_μm_thick_by_direct_absorption_percent": 0.0}, "ground_state": {"method": "r²SCAN", "program": "dft", "energy_above_hull_meV_per_atom": 12, "magnetic_order": "antiferromagnetic"}, "notes_on_the_results": {"notes": ["Every transition is moved up by 1.60 eV, which makes the least direct gap 3.59 eV, as in HSE06. The band gap in HSE06 is 3.49 eV, and without phonons nothing is absorbed between the two.", "The transition across r²SCAN's least direct gap, at Γ, is forbidden or nearly so: its Kane energy 2|p|²/m is under 0.01 eV. The first transition at that point whose mean Kane energy is 1 eV or more lies 0.79 eV higher.", "Direct absorption that is under 1 per μm, but can still matter in a thick piece, begins at the least direct gap of 3.59 eV.", "The polarisations' onsets lie close together: their spread, from where one reaches 1 per μm to where all do, is 0.02 eV.", "Up to 11 eV, the mean ε₂, smoothed by 0.1 eV, has peaks of 5.4 at 4.8 eV, 4.3 at 6.3 eV and 5.0 at 7.5 eV."]}, "run_times": {"this_property": ["HSE06 single point with band energies, 2 runs (15 atoms, 36 k-points, bands at 3 k-points, spin-polarised): 91 s to 4.7 min each on 16 vCPUs.", "PBEsol+U single point, 2 runs (15 atoms, 18 k-points, spin-polarised): 9 to 12 s each on 4 vCPUs (Intel Xeon).", "PBEsol+U search for the lowest filling of the orbitals (15 atoms, 18 k-points, spin-polarised, light settings): 23 s on 4 vCPUs (Intel Xeon).", "r²SCAN single point with independent-particle optics, 2 runs (15 atoms, 240 k-points, spin-polarised): 45 s (1 k-point for the optics, 51 empty bands) and 8.1 min (76 empty bands, k·p interpolation between the k-points) on 16 vCPUs (Intel Xeon).", "Together these used 4.0 vCPU-hours."]}}